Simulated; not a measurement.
{"formula": "BeTe", "space_group": "P-3m1", "property": "relaxed structure and formation energy", "method": {"name": "r²SCAN+rVV10", "program": "our DFT code", "known_error": "On layered crystals in our tests, it missed measured formation enthalpies by 0.08 eV per atom and volumes by 1.9% on average. Its competing phases and elements may have used any of our builds. Put on one zero, their energies agreed within 0.13 meV per atom in nine of ten, but about one magnetic run in fifty ended in another state."}, "notes": ["A learned potential took the relaxation's first steps, and DFT finished it. No distortion of lower symmetry was looked for, except any that an order of spins or orbitals brings, so the crystal may be unstable against one.", "The values with spin–orbit coupling rest on a further run, with no atom moved. All the others leave it out. In our tests on six compounds, our DFT code and VASP differed by 0.01 eV per atom on average in the coupling's effect on the formation energy.", "The hull is built from a list of measured and predicted phases of these elements, in the same method. Most of those were relaxed by a learned potential and then loosely by DFT, which in a few left the potential's cell as it was.", "The formation energy is relative to hcp Be and trigonal Te.", "The list of phases keeps few compounds that are far from stable, so others may well be bound, and the lowest mixture would then be lower.", "The gap in r²SCAN+rVV10 is typically 20 to 30% too narrow, by our tests.", "With spin–orbit coupling a gap in r²SCAN+rVV10 is usually too narrow, so it needn't be nearer the real one than the gap without."], "structure": {"cell": {"a": 3.949, "c": 6.984}, "sites": [["Be", "2d", "1/3", "2/3", 0.1154], ["Te", "2d", "1/3", "2/3", 0.7552]], "relaxed_in": "r²SCAN+rVV10", "before_relaxation": {"source": "a calculated one from the Alexandria database", "space_group": "P-3m1", "cell": {"a": 3.965, "c": 7.656}, "sites": [["Be", "2d", "1/3", "2/3", 0.1043], ["Te", "2d", "1/3", "2/3", 0.7754]]}}, "values": {"formation_energy_eV_per_atom": -0.353, "energy_above_hull_meV_per_atom": 108, "cohesive_energy_eV_per_atom": 3.55, "band_gap_eV": 2.23, "gap_is_direct": false, "least_direct_gap_eV": 2.99, "density_g_per_cm3": 4.81, "volume_Å3_per_atom": 23.58, "magnetic_order": "none", "formation_energy_with_spin_orbit_eV_per_atom": -0.342, "band_gap_with_spin_orbit_eV": 1.92, "least_direct_gap_with_spin_orbit_eV": 2.69, "dimensions_of_bonding": 2, "is_polar": false, "nearest_neighbours_Å": {"Be–Te": 2.45}, "neighbours": {"Be": "4 Te (3 at 2.45 and 1 at 2.52 Å) [BeTe₄ tetrahedron]", "Te": "4 Be (3 at 2.45 and 1 at 2.52 Å)"}, "shortest_distances_of_other_pairs_Å": {"Be–Be": 2.79}, "lowest_mixture_of_other_formulas": [{"formula": "Be", "share_of_atoms": 0.5}, {"formula": "Te", "share_of_atoms": 0.5}], "energy_above_that_mixture_meV_per_atom": -353}, "measured": ["Measured on BeTe (F-43m): band gap 2.8 eV.", "Measured on BeTe (F-43m): band gap 2.8 eV (indirect).", "Measured on BeTe (zinc blende, F-43m): band gap 2.8 eV (300 K, indirect, optical reflection).", "Measured on BeTe (F-43m): cohesive energy 661 kJ/mol, or 3.43 eV per atom (heats of formation).", "Measured on BeTe (F-43m): cohesive energy 661 kJ/mol (heats of formation).", "Measured on BeTe (zincblende, F-43m): density 5.09 g/cm³ (calculated (X-ray) density).", "Measured on BeTe (F-43m): density 5.09 g/cm³.", "Measured on BeTe (F-43m): smallest direct gap 4.2 eV.", "Measured on BeTe (zinc blende, F-43m): smallest direct gap 4.1 eV (300 K, optical reflection).", "Measured on BeTe (F-43m): smallest direct gap 4.1 eV (298 K)."], "notes_on_the_results": {"notes": ["Through its 4 Te, Be shares edges with 3 Be, and corners with 6 Be (Be–Te–Be 107°).", "The strongest bonds, judged by their lengths, form layers, and the shortest contact between those is Te–Te at 4.23 Å.", "The crystal lies 108 meV per atom above another structure of this formula, one from the Materials Project in space group F-43m. That structure has a formation energy of −0.461 eV per atom and 22.4 Å³ per atom, and is listed with 2 atoms in its primitive cell. On its own mesh of k-points, that structure's gap is 2.3 eV in r²SCAN+rVV10. The Materials Project or the COD lists a sample in that space group.", "No moments survive from a start with parallel spins.", "The band gap is indirect, from Γ to M. The least direct gap lies at Γ."]}, "run_times": {"relaxation_and_ground_state": ["The learned potential PET-MAD, first guess at the structure, which DFT may not use (4 atoms): 8 s on 4 vCPUs (Intel Xeon).", "Our DFT code, r²SCAN+rVV10 single point, 2 runs (4 atoms): 4 s (75 k-points) and 6 s (144 k-points, spin-polarised) on 4 vCPUs (AMD EPYC).", "Our DFT code, r²SCAN+rVV10 relaxation, 2 runs (4 atoms): 10 s (144 k-points, 7 steps) and 11 s (450 k-points, 5 steps) on 4 vCPUs (AMD EPYC).", "Our DFT code, r²SCAN+rVV10 single point with band energies, 2 runs (4 atoms, 144 k-points): 6 s (bands at 9 k-points) and 7 s (bands at 77 k-points) on 4 vCPUs (AMD EPYC).", "Our DFT code, r²SCAN+rVV10+SOC single point with band energies (4 atoms, 75 k-points, bands at 10 k-points): 6 s on 4 vCPUs (AMD EPYC).", "Our DFT code, r²SCAN+rVV10+SOC single point with band energies (4 atoms, 75 k-points, with a search for the band edges over many further k-points): 4 s on 16 vCPUs (AMD EPYC).", "Together these used 4.9 vCPU-minutes."]}}